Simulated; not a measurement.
{"formula": "BaMgSbF", "space_group": "P4/nmm", "property": "Bader charges", "method": {"name": "r²SCAN+rVV10, with Bader's analysis of the density", "program": "our DFT code", "known_error": "In our tests on over 100 crystals, our DFT code's and VASP's mean charges of an element differed by 0.01 e in the median, and by about 0.3 e at most, in perchlorates, where our DFT code's match a calculation with all the electrons."}, "notes": ["A Bader charge is not an oxidation state: in a salt it's usually smaller, and in an alloy it also counts how the atoms share the space.", "Our own script averages the atoms' charges, and gives any maximum of the density on a bond between two like atoms of a non-metal or metalloid to those atoms.", "The values leave out spin–orbit coupling.", "The remaining notes are on the crystal's structure and ground state.", "The gap in r²SCAN+rVV10 is typically 20 to 30% too narrow, by our tests.", "With spin–orbit coupling a gap in r²SCAN+rVV10 is usually too narrow, so it needn't be nearer the real one than the gap without."], "structure": {"origin_choice": 2, "cell": {"a": 4.596, "c": 9.705}, "sites": [["Ba", "2c", 0.25, 0.25, 0.3616], ["Mg", "2a", 0.75, 0.25, 0], ["Sb", "2c", 0.25, 0.25, 0.8225], ["F", "2b", 0.75, 0.25, 0.5]], "relaxed_in": "r²SCAN+rVV10", "starting_structure": "a calculated one, made by putting other elements into a structure from the Materials Project or the Crystallography Open Database and relaxing it with the learned potential PET-OMat"}, "values": {"mean_charges_e": {"Ba": 1.56, "Mg": 1.55, "Sb": -2.24, "F": -0.87}, "mean_basin_volumes_Å3": {"Ba": 26.2, "Mg": 7.3, "Sb": 53.8, "F": 15.2}}, "ground_state": {"method": "r²SCAN+rVV10", "program": "our DFT code", "energy_above_hull_meV_per_atom": 0, "magnetic_order": "none"}, "run_times": {"this_property": ["Our DFT code, r²SCAN+rVV10 single point with Bader charges (8 atoms, 192 k-points): 13 s on 4 vCPUs (AMD EPYC)."]}}